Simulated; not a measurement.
{"formula": "MnCo4Zn2", "space_group": "Cmmm", "property": "electric field gradients and quadrupole couplings", "method": {"name": "r²SCAN", "program": "dft", "known_error": "In our tests on 74 crystals, none a known magnet or with a U, 83 quadrupole couplings lay typically 10% from the measured ones, but small ones can be far off, and in four salts with nearly degenerate d orbitals Fe's Mössbauer splittings were mostly 1.6 to 3 times too large."}, "notes": ["The gradients are for atoms at rest. Vzz is the tensor's principal value of largest size. A coupling is the size of eQVzz/h, for the isotope's tabulated quadrupole moment Q (Stone, IAEA, INDC(NDS)-0833, 2021). A site's number counts its element's sites in the structure's order.", "The gradients are those of the magnetic state, whose order, uneven filling of the orbitals or slight distortion can give a site a gradient or an asymmetry that the structure's symmetry forbids. Where it makes a site's atoms differ, the largest is given. An NQR line leaves out the hyperfine field of that order, which would split it.", "The remaining notes are on the crystal's structure and ground state.", "r²SCAN puts the magnetic metals Cr, Fe and Co too low in energy beside many of their compounds, so one that has been made can seem unstable, most of all where that element is among its competing phases.", "r²SCAN can give a metal moments that are too large, or that the real one lacks, and can choose the wrong order."], "caution": "Some of these results are doubtful; see the notes after them.", "structure": {"cell": {"a": 2.801, "b": 21.91, "c": 2.844}, "sites": [["Mn", "2a", 0, 0, 0], ["Co", "4i", 0, 0.1283, 0], ["Co", "4j", 0, 0.4301, 0.5], ["Zn", "4j", 0, 0.3001, 0.5]], "relaxed_in": "r²SCAN", "starting_structure": "a calculated one from the Alexandria database"}, "values": {"sites": {"Mn": {"Vzz_1e21_V_per_m2": 0.37, "asymmetry": 0.12, "isotope": "55Mn", "quadrupole_coupling_size_MHz": 2.98, "highest_NQR_line_MHz": 0.891}, "Co1": {"Vzz_1e21_V_per_m2": -0.51, "asymmetry": 0.87, "Vzz_axis": "along a", "isotope": "59Co", "quadrupole_coupling_size_MHz": 5.17, "highest_NQR_line_MHz": 1.02}, "Co2": {"Vzz_1e21_V_per_m2": -0.38, "asymmetry": 0.24, "Vzz_axis": "along a", "isotope": "59Co", "quadrupole_coupling_size_MHz": 3.83, "highest_NQR_line_MHz": 0.817}, "Zn": {"Vzz_1e21_V_per_m2": 1.78, "asymmetry": 0.2, "isotope": "67Zn", "quadrupole_coupling_size_MHz": 5.26, "highest_NQR_line_MHz": 1.57}}}, "ground_state": {"method": "r²SCAN", "program": "dft", "energy_above_hull_meV_per_atom": 86, "magnetic_order": "ferromagnetic"}, "notes_on_the_results": {"notes": ["At Co2, a coarser mesh of k-points changes the gradient by 6%.", "By Löwdin's projections, Co1's d orbitals hold 7.87 electrons, and dxy + dx²−y² − (dxz + dyz)/2 − dz² is +0.03, with z along the axis of Vzz; Co2's d orbitals hold 7.75 electrons, and dxy + dx²−y² − (dxz + dyz)/2 − dz² is +0.02, with z along the axis of Vzz. These counts move charge from anions to cations, so they compare only between sites with like neighbours, and to about 0.03 electron. A positive imbalance makes Vzz more positive, but uneven p orbitals, which aren't counted, often outweigh it.", "At Mn and Zn, a coarser mesh of k-points may change the gradient by up to a quarter, or by 0.04 × 10²¹ V/m² where it is small.", "Where the asymmetry is near 1, Vzz's sign and axis say little."]}, "run_times": {"this_property": ["r²SCAN single point with electric field gradients, 2 runs (7 atoms, spin-polarised): 55 s (2,750 k-points) and 3.3 min (5,400 k-points) on 16 vCPUs.", "r²SCAN single point (7 atoms, 1,120 k-points, spin-polarised): 51 s on 16 vCPUs (AMD EPYC).", "Together these used 81 vCPU-minutes."]}}